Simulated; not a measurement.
{"formula": "Pt3Zn2Ga", "space_group": "P-3m1", "property": "plasma frequency and Fermi velocity", "method": {"name": "r²SCAN", "program": "The DFT code and BoltzTraP2 26.3.1", "known_error": "In our tests on 28 metals, its plasma frequencies missed the measured ones by 13% in the median and were mostly too high, most of all in the magnets Fe and FeSn, at 1.7 and 2.6 times the measured."}, "notes": ["BoltzTraP2 interpolated the bands from 1676 irreducible k-points. The sums over the Fermi surface are at 300 K, without spin–orbit coupling. The plasma frequency is Drude's, unscreened. All electrons are taken to have one mean free path λ, which isn't calculated. Correlations that make electrons heavier are left out."], "caution": "The crystal's structure or ground state is in some doubt; see the notes after the results.", "values": {"plasma_frequency_eV": 7.48, "rms_fermi_velocity_1e5_m_per_s": 8.74, "resistivity_times_mean_free_path_1e-16_ohm_m2": 8.1, "lowest_plasma_frequency_eV": 7.27, "highest_plasma_frequency_eV": 7.58, "resistivity_times_mean_free_path_along_best_axis_1e-16_ohm_m2": 7.83, "resistivity_times_mean_free_path_along_worst_axis_1e-16_ohm_m2": 8.7}, "structure": {"cell": {"a": 4.329, "c": 5.307}, "sites": [["Pt", "1a", 0, 0, 0], ["Pt", "2d", "1/3", "2/3", 0.3449], ["Zn", "2d", "1/3", "2/3", 0.8459], ["Ga", "1b", 0, 0, 0.5]], "relaxed_in": "r²SCAN", "starting_structure": "a calculated one from the Alexandria database"}, "ground_state": {"method": "r²SCAN", "program": "dft", "energy_above_hull_meV_per_atom": 86, "magnetic_order": "none"}, "notes_on_the_results": {"notes": ["The plasma frequency is 7.58 eV in the ab plane and 7.27 along c, with a root mean square of 7.48. On their own k-mesh, these sums have 0.40 states per eV and atom at the Fermi level.", "The resistivity times λ is 7.83 × 10⁻¹⁶ Ω m² in the ab plane and 8.70 along c, with a harmonic mean of 8.10.", "The remaining notes are on the crystal's structure and ground state.", "Another structure of this formula, one from Alexandria in space group Cmmm, lies 56 meV per atom below the crystal."]}, "run_times": {"this_property": ["r²SCAN single point with band energies, 5 runs (6 atoms, 486 k-points): from 6 s (bands at 101 k-points) to 12 s (bands at 320 k-points) on 4 vCPUs (AMD EPYC), summing to 49 s.", "r²SCAN single point with band energies, 2 runs (6 atoms, 486 k-points): 11 s (bands at 606 k-points) and 19 s (bands at 1,676 k-points) on 16 vCPUs (Intel Xeon).", "BoltzTraP2, band interpolation and Boltzmann transport, 4 runs (6 atoms, 4 bands): from 10 s (101 irreducible k-points) to 22 s (1,676 irreducible k-points) on 4 vCPUs (Intel Xeon), summing to 55 s.", "Together these used 15 vCPU-minutes."]}}